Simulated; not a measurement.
{"material": "amorphous Hf₂Sc₂O₇ on 4H-SiC", "family": "amorphous insulators on GaN and silicon carbide", "design": {"channel": "4H-SiC", "host": "Sc", "guest": "Hf", "share": 0.5, "nitrogen": 0}, "what": "one periodic stack of amorphous Hf₂Sc₂O₇ and 4H-SiC(0001), with two interfaces", "formula": "Hf18Sc18C120H24O75Si120", "method": "Quenched from the melt with the learned potential PET-MAD, and partly relaxed in r²SCAN with the channel's inner planes held. The barriers use this stack's line-up, HSE06 edges for the channel, and dielectric-dependent PBE0 edges for the vibrating glass. The channel is two mirrored halves, whose backs are capped with hydrogen and face each other across a gap.", "check_against_measurements": {"summary": "Barriers for holes were compared with 18 photoemission values from three groups, mostly of simple oxides on GaN. A change of insulator within one group's values was 0.63 eV off, against 1.03 eV for predicting no change, but among the metal oxides alone it was hardly better than predicting no change. Barriers for electrons failed the same check (1.6 eV off, no better than no change), and oxynitrides, the interface's own dipole and the other properties are unchecked.", "properties": {"barrier for holes": {"bar": "missed, with an error in a change of 0.63 eV, where 0.5 was allowed and predicting no change gives 1.03", "least_change_taken_as_resolved": "0.65 eV"}}, "failed": {"barrier for electrons": "an error in a change of 1.63 eV, against a bar of 0.50 and 1.60 for predicting no change"}}, "known_limit": "Against 12 measured cases on GaN and SiC, ten of this method's conduction edges were within about 0.8 eV, as often high as low. MgO's was about 3 eV too low, and that of an oxide of Al and Ti 1.5 eV too high. So a change in the barrier for electrons between insulators was no better than predicting none.", "caveats": ["By our own rule, a cell is partly crystallised if its cations' strongest Bragg peak is over half a perfect crystal's. Glassy ones have 0.15 to 0.4 of it, and some lie between.", "The hybrid's gaps of these glasses can miss those of real films by about 2 eV either way. Silica's is 9.9 eV against a measured 8.9 (Afanas'ev and Stesmans, 2000), and MgO's barriers on GaN are 2.3 eV for holes and 0.1 for electrons, against a measured 1.2 and 2.8 (Supardan and colleagues, 2019)."], "against_photoemission": "This very pair wasn't compared. In the check's Al₂Hf₂O₇ on 4H-SiC, the insulator's conduction edge over the channel's valence edge is 0.24 eV below one group's measured value, and the barrier for holes is 1.01 eV above one group's measured value. In the check's HfO₂ on 4H-SiC, the insulator's conduction edge over the channel's valence edge is 0.23 eV above one group's measured value, and the barrier for holes is 0.57 eV above one group's measured value. This design may miss by another amount.", "quench_ps": 13.8, "partly_crystallised": false, "strongest_bragg_peak_of_the_cations": 0.269, "barriers_ev": {"electrons": 0.692, "holes": 2.25}, "r2scan_gap_at_one_k_point_ev": 2.855, "largest_force_left_ev_angstrom": 0.11, "structure_from_learned_potential": {"lattice_angstrom": [[9.228, 5.328, 0.0], [-9.228, 5.328, 0.0], [0.0, 0.0, 43.714]], "sites_fractional": [["Si", 0.9998, 0.4998, 0.6274], ["Si", 0.1665, 0.8319, 0.6268], ["Si", 0.9959, 0.9977, 0.6256], ["Si", 0.1636, 0.3279, 0.6271], ["Si", 0.3329, 0.6669, 0.627], ["Si", 0.3285, 0.1619, 0.6282], ["Si", 0.4988, 0.4988, 0.6273], ["Si", 0.6656, 0.8339, 0.6274], ["Si", 0.498, 0.0002, 0.6272], ["Si", 0.6654, 0.3318, 0.6269], ["Si", 0.8329, 0.6677, 0.627], ["Si", 0.8323, 0.1655, 0.6268], ["C", 0.1664, 0.665, 0.6125], ["C", 0.3322, 0.9996, 0.6126], ["C", 0.1647, 0.1637, 0.6125], ["C", 0.3313, 0.4978, 0.6134], ["C", 0.4993, 0.8335, 0.613], ["C", 0.4968, 0.3307, 0.6136], ["C", 0.6651, 0.6662, 0.6132], ["C", 0.8304, 0.9982, 0.6121], ["C", 0.6651, 0.1658, 0.6126], ["C", 0.8322, 0.5, 0.6128], ["C", 0.9987, 0.8322, 0.6123], ["C", 0.0002, 0.3331, 0.6128], ["Si", 0.1666, 0.6662, 0.5694], ["Si", 0.3332, 0.0002, 0.5695], ["Si", 0.1665, 0.1662, 0.5693], ["Si", 0.3328, 0.4995, 0.5697], ["Si", 0.5, 0.8335, 0.5695], ["Si", 0.4992, 0.3326, 0.5698], ["Si", 0.6664, 0.6666, 0.5696], ["Si", 0.8325, 0.9995, 0.5691], ["Si", 0.6662, 0.1665, 0.5695], ["Si", 0.8332, 0.5001, 0.5695], ["Si", 0.9997, 0.8329, 0.5693], ["Si", 0.0002, 0.3335, 0.5695], ["C", 0.1667, 0.5, 0.555], ["C", 0.3333, 0.8333, 0.555], ["C", 0.1667, 1.0, 0.555], ["C", 0.3333, 0.3333, 0.555], ["C", 0.5, 0.6667, 0.555], ["C", 0.5, 0.1667, 0.555], ["C", 0.6667, 0.5, 0.555], ["C", 0.8333, 0.8333, 0.555], ["C", 0.6667, 1.0, 0.555], ["C", 0.8333, 0.3333, 0.555], ["C", 0.0, 0.6667, 0.555], ["C", 0.0, 0.1667, 0.555], ["Si", 0.1667, 0.5, 0.5117], ["Si", 0.3333, 0.8333, 0.5117], ["Si", 0.1667, 1.0, 0.5117], ["Si", 0.3333, 0.3333, 0.5117], ["Si", 0.5, 0.6667, 0.5117], ["Si", 0.5, 0.1667, 0.5117], ["Si", 0.6667, 0.5, 0.5117], ["Si", 0.8333, 0.8333, 0.5117], ["Si", 0.6667, 1.0, 0.5117], ["Si", 0.8333, 0.3333, 0.5117], ["Si", 0.0, 0.6667, 0.5117], ["Si", 0.0, 0.1667, 0.5117], ["C", 0.1667, 0.6667, 0.4973], ["C", 0.3333, 0.0, 0.4973], ["C", 0.1667, 0.1667, 0.4973], ["C", 0.3333, 0.5, 0.4973], ["C", 0.5, 0.8333, 0.4973], ["C", 0.5, 0.3333, 0.4973], ["C", 0.6667, 0.6667, 0.4973], ["C", 0.8333, 0.0, 0.4973], ["C", 0.6667, 0.1667, 0.4973], ["C", 0.8333, 0.5, 0.4973], ["C", 0.0, 0.8333, 0.4973], ["C", 0.0, 0.3333, 0.4973], ["Si", 0.1667, 0.6667, 0.4541], ["Si", 0.3333, 0.0, 0.4541], ["Si", 0.1667, 0.1667, 0.4541], ["Si", 0.3333, 0.5, 0.4541], ["Si", 0.5, 0.8333, 0.4541], ["Si", 0.5, 0.3333, 0.4541], ["Si", 0.6667, 0.6667, 0.4541], ["Si", 0.8333, 0.0, 0.4541], ["Si", 0.6667, 0.1667, 0.4541], ["Si", 0.8333, 0.5, 0.4541], ["Si", 0.0, 0.8333, 0.4541], ["Si", 0.0, 0.3333, 0.4541], ["C", 1.0, 0.5, 0.4398], ["C", 0.1667, 0.8333, 0.4398], ["C", 0.0, 0.0, 0.4398], ["C", 0.1667, 0.3333, 0.4398], ["C", 0.3333, 0.6667, 0.4398], ["C", 0.3333, 0.1667, 0.4398], ["C", 0.5, 0.5, 0.4398], ["C", 0.6667, 0.8333, 0.4398], ["C", 0.5, 1.0, 0.4398], ["C", 0.6667, 0.3333, 0.4398], ["C", 0.8333, 0.6667, 0.4398], ["C", 0.8333, 0.1667, 0.4398], ["Si", 1.0, 0.5, 0.3965], ["Si", 0.1667, 0.8333, 0.3965], ["Si", 0.0, 0.0, 0.3965], ["Si", 0.1667, 0.3333, 0.3965], ["Si", 0.3333, 0.6667, 0.3965], ["Si", 0.3333, 0.1667, 0.3965], ["Si", 0.5, 0.5, 0.3965], ["Si", 0.6667, 0.8333, 0.3965], ["Si", 0.5, 1.0, 0.3965], ["Si", 0.6667, 0.3333, 0.3965], ["Si", 0.8333, 0.6667, 0.3965], ["Si", 0.8333, 0.1667, 0.3965], ["C", 0.1667, 0.6667, 0.3821], ["C", 0.3333, 0.0, 0.3821], ["C", 0.1667, 0.1667, 0.3821], ["C", 0.3333, 0.5, 0.3821], ["C", 0.5, 0.8333, 0.3821], ["C", 0.5, 0.3333, 0.3821], ["C", 0.6667, 0.6667, 0.3821], ["C", 0.8333, 0.0, 0.3821], ["C", 0.6667, 0.1667, 0.3821], ["C", 0.8333, 0.5, 0.3821], ["C", 0.0, 0.8333, 0.3821], ["C", 0.0, 0.3333, 0.3821], ["H", 0.1667, 0.6667, 0.3576], ["H", 0.3333, 0.0, 0.3576], ["H", 0.1667, 0.1667, 0.3576], ["H", 0.3333, 0.5, 0.3576], ["H", 0.5, 0.8333, 0.3576], ["H", 0.5, 0.3333, 0.3576], ["H", 0.6667, 0.6667, 0.3576], ["H", 0.8333, 0.0, 0.3576], ["H", 0.6667, 0.1667, 0.3576], ["H", 0.8333, 0.5, 0.3576], ["H", 0.0, 0.8333, 0.3576], ["H", 0.0, 0.3333, 0.3576], ["Si", 0.9981, 0.5005, 1.0], ["Si", 0.1629, 0.8347, 0.9983], ["Si", 0.9999, 0.001, 1.0], ["Si", 0.1651, 0.3348, 0.0003], ["Si", 0.3296, 0.6654, 0.0006], ["Si", 0.3336, 0.1671, 0.001], ["Si", 0.4976, 0.4994, 0.9997], ["Si", 0.6606, 0.8338, 0.9981], ["Si", 0.4974, 0.0011, 0.9989], ["Si", 0.6641, 0.3322, 0.9988], ["Si", 0.8302, 0.6687, 0.0007], ["Si", 0.8336, 0.1662, 0.9982], ["C", 0.1644, 0.6688, 0.014], ["C", 0.3312, 0.9994, 0.0139], ["C", 0.1663, 0.1681, 0.0141], ["C", 0.3319, 0.4999, 0.0145], ["C", 0.4968, 0.8343, 0.0136], ["C", 0.4999, 0.3339, 0.0145], ["C", 0.6621, 0.6682, 0.0138], ["C", 0.8306, 0.998, 0.0134], ["C", 0.6658, 0.1669, 0.013], ["C", 0.8301, 0.4994, 0.0137], ["C", 0.9986, 0.8342, 0.0143], ["C", 0.9983, 0.3331, 0.0141], ["Si", 0.1662, 0.6674, 0.0573], ["Si", 0.333, 0.9995, 0.0573], ["Si", 0.1665, 0.167, 0.0576], ["Si", 0.3332, 0.4999, 0.0576], ["Si", 0.4998, 0.8338, 0.0572], ["Si", 0.5004, 0.3336, 0.0576], ["Si", 0.6657, 0.6674, 0.0573], ["Si", 0.8325, 0.9993, 0.057], ["Si", 0.6666, 0.1668, 0.0569], ["Si", 0.8325, 0.4994, 0.0573], ["Si", 0.9999, 0.8335, 0.0574], ["Si", 0.9995, 0.333, 0.0574], ["C", 0.1667, 0.5, 0.0719], ["C", 0.3333, 0.8333, 0.0719], ["C", 0.1667, 1.0, 0.0719], ["C", 0.3333, 0.3333, 0.0719], ["C", 0.5, 0.6667, 0.0719], ["C", 0.5, 0.1667, 0.0719], ["C", 0.6667, 0.5, 0.0719], ["C", 0.8333, 0.8333, 0.0719], ["C", 0.6667, 1.0, 0.0719], ["C", 0.8333, 0.3333, 0.0719], ["C", 0.0, 0.6667, 0.0719], ["C", 0.0, 0.1667, 0.0719], ["Si", 0.1667, 0.5, 0.1152], ["Si", 0.3333, 0.8333, 0.1152], ["Si", 0.1667, 1.0, 0.1152], ["Si", 0.3333, 0.3333, 0.1152], ["Si", 0.5, 0.6667, 0.1152], ["Si", 0.5, 0.1667, 0.1152], ["Si", 0.6667, 0.5, 0.1152], ["Si", 0.8333, 0.8333, 0.1152], ["Si", 0.6667, 1.0, 0.1152], ["Si", 0.8333, 0.3333, 0.1152], ["Si", 0.0, 0.6667, 0.1152], ["Si", 0.0, 0.1667, 0.1152], ["C", 0.1667, 0.6667, 0.1296], ["C", 0.3333, 0.0, 0.1296], ["C", 0.1667, 0.1667, 0.1296], ["C", 0.3333, 0.5, 0.1296], ["C", 0.5, 0.8333, 0.1296], ["C", 0.5, 0.3333, 0.1296], ["C", 0.6667, 0.6667, 0.1296], ["C", 0.8333, 0.0, 0.1296], ["C", 0.6667, 0.1667, 0.1296], ["C", 0.8333, 0.5, 0.1296], ["C", 0.0, 0.8333, 0.1296], ["C", 0.0, 0.3333, 0.1296], ["Si", 0.1667, 0.6667, 0.1728], ["Si", 0.3333, 0.0, 0.1728], ["Si", 0.1667, 0.1667, 0.1728], ["Si", 0.3333, 0.5, 0.1728], ["Si", 0.5, 0.8333, 0.1728], ["Si", 0.5, 0.3333, 0.1728], ["Si", 0.6667, 0.6667, 0.1728], ["Si", 0.8333, 0.0, 0.1728], ["Si", 0.6667, 0.1667, 0.1728], ["Si", 0.8333, 0.5, 0.1728], ["Si", 0.0, 0.8333, 0.1728], ["Si", 0.0, 0.3333, 0.1728], ["C", 1.0, 0.5, 0.1871], ["C", 0.1667, 0.8333, 0.1871], ["C", 0.0, 0.0, 0.1871], ["C", 0.1667, 0.3333, 0.1871], ["C", 0.3333, 0.6667, 0.1871], ["C", 0.3333, 0.1667, 0.1871], ["C", 0.5, 0.5, 0.1871], ["C", 0.6667, 0.8333, 0.1871], ["C", 0.5, 1.0, 0.1871], ["C", 0.6667, 0.3333, 0.1871], ["C", 0.8333, 0.6667, 0.1871], ["C", 0.8333, 0.1667, 0.1871], ["Si", 1.0, 0.5, 0.2304], ["Si", 0.1667, 0.8333, 0.2304], ["Si", 0.0, 0.0, 0.2304], ["Si", 0.1667, 0.3333, 0.2304], ["Si", 0.3333, 0.6667, 0.2304], ["Si", 0.3333, 0.1667, 0.2304], ["Si", 0.5, 0.5, 0.2304], ["Si", 0.6667, 0.8333, 0.2304], ["Si", 0.5, 1.0, 0.2304], ["Si", 0.6667, 0.3333, 0.2304], ["Si", 0.8333, 0.6667, 0.2304], ["Si", 0.8333, 0.1667, 0.2304], ["C", 0.1667, 0.6667, 0.2448], ["C", 0.3333, 0.0, 0.2448], ["C", 0.1667, 0.1667, 0.2448], ["C", 0.3333, 0.5, 0.2448], ["C", 0.5, 0.8333, 0.2448], ["C", 0.5, 0.3333, 0.2448], ["C", 0.6667, 0.6667, 0.2448], ["C", 0.8333, 0.0, 0.2448], ["C", 0.6667, 0.1667, 0.2448], ["C", 0.8333, 0.5, 0.2448], ["C", 0.0, 0.8333, 0.2448], ["C", 0.0, 0.3333, 0.2448], ["H", 0.1667, 0.6667, 0.2693], ["H", 0.3333, 0.0, 0.2693], ["H", 0.1667, 0.1667, 0.2693], ["H", 0.3333, 0.5, 0.2693], ["H", 0.5, 0.8333, 0.2693], ["H", 0.5, 0.3333, 0.2693], ["H", 0.6667, 0.6667, 0.2693], ["H", 0.8333, 0.0, 0.2693], ["H", 0.6667, 0.1667, 0.2693], ["H", 0.8333, 0.5, 0.2693], ["H", 0.0, 0.8333, 0.2693], ["H", 0.0, 0.3333, 0.2693], ["O", 0.8587, 0.554, 0.9079], ["O", 0.6659, 0.6289, 0.8987], ["O", 0.9008, 0.8746, 0.9115], ["Hf", 0.5878, 0.8129, 0.8162], ["Sc", 0.3727, 0.471, 0.8132], ["Sc", 0.0156, 0.6869, 0.6915], ["O", 0.5447, 0.4933, 0.778], ["O", 0.2507, 0.3138, 0.7838], ["Hf", 0.8392, 0.4022, 0.8774], ["Hf", 0.0885, 0.7973, 0.8145], ["Sc", 0.6649, 0.4951, 0.6939], ["O", 0.7354, 0.8021, 0.7871], ["O", 0.3249, 0.6573, 0.9631], ["O", 0.6673, 0.2362, 0.8956], ["O", 0.4084, 0.6493, 0.7229], ["O", 0.7861, 0.5232, 0.8493], ["O", 0.4658, 0.9706, 0.903], ["O", 0.3439, 0.6671, 0.6649], ["O", 0.4985, 0.7521, 0.8888], ["Sc", 0.5882, 0.6884, 0.7524], ["Hf", 0.4697, 0.5471, 0.8789], ["O", 0.9092, 0.7996, 0.8345], ["O", 0.1053, 0.6899, 0.7334], ["Hf", 0.434, 0.0263, 0.807], ["Hf", 0.7822, 0.1906, 0.8111], ["Hf", 0.8271, 0.869, 0.6985], ["O", 0.4914, 0.9977, 0.6647], ["O", 0.4978, 0.4881, 0.9621], ["O", 0.2394, 0.6862, 0.9106], ["O", 0.8387, 0.1574, 0.9615], ["O", 0.6478, 0.8414, 0.9598], ["O", 0.0063, 0.3871, 0.8994], ["Sc", 0.7411, 0.6042, 0.811], ["Sc", 0.8311, 0.9942, 0.9372], ["Hf", 0.1078, 0.9418, 0.9271], ["O", 0.1711, 0.3163, 0.6652], ["O", 0.6546, 0.1503, 0.7153], ["O", 0.4337, 0.1648, 0.7783], ["Sc", 0.8315, 0.317, 0.6903], ["O", 0.1756, 0.3448, 0.9621], ["Hf", 0.8788, 0.7243, 0.8803], ["O", 0.8179, 0.6657, 0.9637], ["O", 0.9039, 0.2988, 0.8464], ["O", 0.1632, 0.8227, 0.6634], ["O", 0.2697, 0.1008, 0.7262], ["O", 0.3054, 0.0976, 0.9079], ["O", 0.8407, 0.4982, 0.7149], ["Sc", 0.3323, 0.4953, 0.6891], ["O", 0.4354, 0.6832, 0.785], ["O", 0.9227, 0.6304, 0.7874], ["O", 0.0081, 0.0079, 0.9622], ["Sc", 0.1593, 0.9039, 0.7461], ["O", 0.2418, 0.3285, 0.7224], ["O", 0.2637, 0.9963, 0.8337], ["O", 0.1247, 0.1696, 0.9051], ["O", 0.7566, 0.9967, 0.8337], ["O", 0.4987, 0.4994, 0.6655], ["Sc", 0.4528, 0.8107, 0.9317], ["O", 0.4535, 0.8752, 0.8382], ["Hf", 0.1451, 0.499, 0.9333], ["O", 0.7044, 0.6713, 0.7187], ["O", 0.6512, 0.3285, 0.9602], ["O", 0.0629, 0.1167, 0.8436], ["Sc", 0.2447, 0.1415, 0.8623], ["Sc", 0.0933, 0.3051, 0.7564], ["Hf", 0.9375, 0.4956, 0.7554], ["O", 0.6693, 0.8401, 0.6654], ["O", 0.1565, 0.8462, 0.9609], ["O", 0.3775, 0.353, 0.8509], ["Sc", 0.4538, 0.1121, 0.7007], ["Sc", 0.9383, 0.988, 0.8085], ["O", 0.4923, 0.0028, 0.9608], ["O", 0.3142, 0.15, 0.6662], ["O", 0.9316, 0.31, 0.7302], ["O", 0.1164, 0.669, 0.8424], ["Hf", 0.68, 0.5164, 0.9354], ["O", 0.6712, 0.8936, 0.7255], ["O", 0.2609, 0.843, 0.7839], ["O", 0.3786, 0.9032, 0.7224], ["O", 0.7977, 0.0626, 0.8963], ["O", 0.8332, 0.674, 0.6652], ["O", 0.8364, 0.1725, 0.6634], ["O", 0.5822, 0.6345, 0.835], ["O", 0.0139, 0.8686, 0.7116], ["Hf", 0.502, 0.1522, 0.9273], ["O", 0.3374, 0.1678, 0.963], ["O", 0.9937, 0.5015, 0.6649], ["O", 0.6048, 0.1558, 0.8349], ["O", 0.9152, 0.1442, 0.7815], ["Hf", 0.7616, 0.0952, 0.7437], ["O", 0.0905, 0.8328, 0.8887], ["Sc", 0.6234, 0.0327, 0.8727], ["Hf", 0.3991, 0.2988, 0.7552], ["Hf", 0.3015, 0.2953, 0.932], ["O", 0.519, 0.3306, 0.7179], ["O", 0.4972, 0.3542, 0.9125], ["Hf", 0.1426, 0.1355, 0.6958], ["O", 0.9483, 0.0756, 0.7196], ["O", 0.9888, 0.9996, 0.6633], ["O", 0.1282, 0.5021, 0.7676], ["O", 0.0658, 0.9394, 0.7828], ["O", 0.7879, 0.3199, 0.7785], ["O", 0.3121, 0.4692, 0.9108], ["O", 0.0071, 0.5006, 0.963], ["Hf", 0.293, 0.721, 0.8664], ["Sc", 0.2926, 0.7072, 0.7537], ["O", 0.6672, 0.3343, 0.6647], ["Sc", 0.9846, 0.1983, 0.8768], ["Sc", 0.4905, 0.8444, 0.6946], ["O", 0.6136, 0.0102, 0.7828], ["O", 0.3145, 0.563, 0.8482]]}, "structure_after_r2scan": {"lattice_angstrom": [[9.228, 5.328, 0.0], [-9.228, 5.328, 0.0], [0.0, 0.0, 43.714]], "sites_fractional": [["Si", 0.0012, 0.5018, 0.6273], ["Si", 0.1681, 0.8338, 0.6268], ["Si", 0.9976, 0.9997, 0.6257], ["Si", 0.1652, 0.3299, 0.6271], ["Si", 0.3341, 0.6686, 0.627], ["Si", 0.3303, 0.1637, 0.6282], ["Si", 0.5003, 0.5006, 0.6274], ["Si", 0.6673, 0.8358, 0.6275], ["Si", 0.4995, 0.0022, 0.6273], ["Si", 0.6665, 0.3335, 0.6271], ["Si", 0.8345, 0.6695, 0.627], ["Si", 0.8336, 0.1674, 0.627], ["C", 0.1677, 0.6667, 0.6126], ["C", 0.3336, 0.0012, 0.6127], ["C", 0.1661, 0.1655, 0.6126], ["C", 0.3328, 0.4995, 0.6135], ["C", 0.5006, 0.8351, 0.6132], ["C", 0.4982, 0.3324, 0.6138], ["C", 0.6664, 0.6678, 0.6133], ["C", 0.832, 0.0003, 0.6123], ["C", 0.6664, 0.1675, 0.6127], ["C", 0.8334, 0.5014, 0.613], ["C", 0.0003, 0.8341, 0.6125], ["C", 0.0015, 0.3346, 0.613], ["Si", 0.1668, 0.6664, 0.5695], ["Si", 0.3334, 0.0004, 0.5695], ["Si", 0.1667, 0.1663, 0.5694], ["Si", 0.333, 0.4998, 0.5697], ["Si", 0.5002, 0.8338, 0.5696], ["Si", 0.4994, 0.3328, 0.5698], ["Si", 0.6666, 0.6669, 0.5696], ["Si", 0.8327, 0.9999, 0.5693], ["Si", 0.6664, 0.1667, 0.5695], ["Si", 0.8333, 0.5002, 0.5696], ["Si", 0.9999, 0.8332, 0.5693], ["Si", 0.0005, 0.3337, 0.5696], ["C", 0.1667, 0.5, 0.555], ["C", 0.3333, 0.8333, 0.555], ["C", 0.1667, 1.0, 0.555], ["C", 0.3333, 0.3333, 0.555], ["C", 0.5, 0.6667, 0.555], ["C", 0.5, 0.1667, 0.555], ["C", 0.6667, 0.5, 0.555], ["C", 0.8333, 0.8333, 0.555], ["C", 0.6667, 1.0, 0.555], ["C", 0.8333, 0.3333, 0.555], ["C", 0.0, 0.6667, 0.555], ["C", 0.0, 0.1667, 0.555], ["Si", 0.1667, 0.5, 0.5117], ["Si", 0.3333, 0.8333, 0.5117], ["Si", 0.1667, 1.0, 0.5117], ["Si", 0.3333, 0.3333, 0.5117], ["Si", 0.5, 0.6667, 0.5117], ["Si", 0.5, 0.1667, 0.5117], ["Si", 0.6667, 0.5, 0.5117], ["Si", 0.8333, 0.8333, 0.5117], ["Si", 0.6667, 1.0, 0.5117], ["Si", 0.8333, 0.3333, 0.5117], ["Si", 0.0, 0.6667, 0.5117], ["Si", 0.0, 0.1667, 0.5117], ["C", 0.1667, 0.6667, 0.4973], ["C", 0.3333, 0.0, 0.4973], ["C", 0.1667, 0.1667, 0.4973], ["C", 0.3333, 0.5, 0.4973], ["C", 0.5, 0.8333, 0.4973], ["C", 0.5, 0.3333, 0.4973], ["C", 0.6667, 0.6667, 0.4973], ["C", 0.8333, 0.0, 0.4973], ["C", 0.6667, 0.1667, 0.4973], ["C", 0.8333, 0.5, 0.4973], ["C", 0.0, 0.8333, 0.4973], ["C", 0.0, 0.3333, 0.4973], ["Si", 0.1667, 0.6667, 0.4541], ["Si", 0.3333, 0.0, 0.4541], ["Si", 0.1667, 0.1667, 0.4541], ["Si", 0.3333, 0.5, 0.4541], ["Si", 0.5, 0.8333, 0.4541], ["Si", 0.5, 0.3333, 0.4541], ["Si", 0.6667, 0.6667, 0.4541], ["Si", 0.8333, 0.0, 0.4541], ["Si", 0.6667, 0.1667, 0.4541], ["Si", 0.8333, 0.5, 0.4541], ["Si", 0.0, 0.8333, 0.4541], ["Si", 0.0, 0.3333, 0.4541], ["C", 1.0, 0.5, 0.4398], ["C", 0.1667, 0.8333, 0.4398], ["C", 0.0, 0.0, 0.4398], ["C", 0.1667, 0.3333, 0.4398], ["C", 0.3333, 0.6667, 0.4398], ["C", 0.3333, 0.1667, 0.4398], ["C", 0.5, 0.5, 0.4398], ["C", 0.6667, 0.8333, 0.4398], ["C", 0.5, 1.0, 0.4398], ["C", 0.6667, 0.3333, 0.4398], ["C", 0.8333, 0.6667, 0.4398], ["C", 0.8333, 0.1667, 0.4398], ["Si", 1.0, 0.5, 0.3965], ["Si", 0.1667, 0.8333, 0.3965], ["Si", 0.0, 0.0, 0.3965], ["Si", 0.1667, 0.3333, 0.3965], ["Si", 0.3333, 0.6667, 0.3965], ["Si", 0.3333, 0.1667, 0.3965], ["Si", 0.5, 0.5, 0.3965], ["Si", 0.6667, 0.8333, 0.3965], ["Si", 0.5, 1.0, 0.3965], ["Si", 0.6667, 0.3333, 0.3965], ["Si", 0.8333, 0.6667, 0.3965], ["Si", 0.8333, 0.1667, 0.3965], ["C", 0.1667, 0.6667, 0.3821], ["C", 0.3333, 0.0, 0.3821], ["C", 0.1667, 0.1667, 0.3821], ["C", 0.3333, 0.5, 0.3821], ["C", 0.5, 0.8333, 0.3821], ["C", 0.5, 0.3333, 0.3821], ["C", 0.6667, 0.6667, 0.3821], ["C", 0.8333, 0.0, 0.3821], ["C", 0.6667, 0.1667, 0.3821], ["C", 0.8333, 0.5, 0.3821], ["C", 0.0, 0.8333, 0.3821], ["C", 0.0, 0.3333, 0.3821], ["H", 0.1667, 0.6667, 0.3576], ["H", 0.3333, 0.0, 0.3576], ["H", 0.1667, 0.1667, 0.3576], ["H", 0.3333, 0.5, 0.3576], ["H", 0.5, 0.8333, 0.3576], ["H", 0.5, 0.3333, 0.3576], ["H", 0.6667, 0.6667, 0.3576], ["H", 0.8333, 0.0, 0.3576], ["H", 0.6667, 0.1667, 0.3576], ["H", 0.8333, 0.5, 0.3576], ["H", 0.0, 0.8333, 0.3576], ["H", 0.0, 0.3333, 0.3576], ["Si", 0.0006, 0.4996, 1.0], ["Si", 0.1656, 0.8321, 0.9996], ["Si", 0.0022, 0.9993, 0.9998], ["Si", 0.1667, 0.3337, 0.0003], ["Si", 0.331, 0.6642, 0.0011], ["Si", 0.3353, 0.1664, 0.0011], ["Si", 0.4993, 0.498, 0.0001], ["Si", 0.6625, 0.8325, 0.9984], ["Si", 0.4992, 0.0002, 0.9993], ["Si", 0.6657, 0.331, 0.9989], ["Si", 0.8323, 0.6676, 0.0005], ["Si", 0.8358, 0.1645, 0.9982], ["C", 0.1659, 0.6667, 0.0146], ["C", 0.3332, 0.9989, 0.0142], ["C", 0.1676, 0.167, 0.014], ["C", 0.3334, 0.4987, 0.0146], ["C", 0.4985, 0.8335, 0.0137], ["C", 0.5012, 0.3326, 0.0147], ["C", 0.6644, 0.6672, 0.0138], ["C", 0.833, 0.9969, 0.0134], ["C", 0.6679, 0.1657, 0.0129], ["C", 0.8323, 0.4987, 0.0135], ["C", 0.0002, 0.8328, 0.0143], ["C", 0.9997, 0.332, 0.014], ["Si", 0.1663, 0.6669, 0.0576], ["Si", 0.3334, 0.9995, 0.0575], ["Si", 0.1666, 0.1668, 0.0575], ["Si", 0.3333, 0.4996, 0.0577], ["Si", 0.5, 0.8336, 0.0573], ["Si", 0.5005, 0.3333, 0.0576], ["Si", 0.666, 0.6671, 0.0572], ["Si", 0.833, 0.9989, 0.0569], ["Si", 0.667, 0.1666, 0.0568], ["Si", 0.8329, 0.4993, 0.0571], ["Si", 0.9999, 0.8332, 0.0575], ["Si", 0.9997, 0.3328, 0.0572], ["C", 0.1667, 0.5, 0.0719], ["C", 0.3333, 0.8333, 0.0719], ["C", 0.1667, 1.0, 0.0719], ["C", 0.3333, 0.3333, 0.0719], ["C", 0.5, 0.6667, 0.0719], ["C", 0.5, 0.1667, 0.0719], ["C", 0.6667, 0.5, 0.0719], ["C", 0.8333, 0.8333, 0.0719], ["C", 0.6667, 1.0, 0.0719], ["C", 0.8333, 0.3333, 0.0719], ["C", 0.0, 0.6667, 0.0719], ["C", 0.0, 0.1667, 0.0719], ["Si", 0.1667, 0.5, 0.1152], ["Si", 0.3333, 0.8333, 0.1152], ["Si", 0.1667, 1.0, 0.1152], ["Si", 0.3333, 0.3333, 0.1152], ["Si", 0.5, 0.6667, 0.1152], ["Si", 0.5, 0.1667, 0.1152], ["Si", 0.6667, 0.5, 0.1152], ["Si", 0.8333, 0.8333, 0.1152], ["Si", 0.6667, 1.0, 0.1152], ["Si", 0.8333, 0.3333, 0.1152], ["Si", 0.0, 0.6667, 0.1152], ["Si", 0.0, 0.1667, 0.1152], ["C", 0.1667, 0.6667, 0.1296], ["C", 0.3333, 0.0, 0.1296], ["C", 0.1667, 0.1667, 0.1296], ["C", 0.3333, 0.5, 0.1296], ["C", 0.5, 0.8333, 0.1296], ["C", 0.5, 0.3333, 0.1296], ["C", 0.6667, 0.6667, 0.1296], ["C", 0.8333, 0.0, 0.1296], ["C", 0.6667, 0.1667, 0.1296], ["C", 0.8333, 0.5, 0.1296], ["C", 0.0, 0.8333, 0.1296], ["C", 0.0, 0.3333, 0.1296], ["Si", 0.1667, 0.6667, 0.1728], ["Si", 0.3333, 0.0, 0.1728], ["Si", 0.1667, 0.1667, 0.1728], ["Si", 0.3333, 0.5, 0.1728], ["Si", 0.5, 0.8333, 0.1728], ["Si", 0.5, 0.3333, 0.1728], ["Si", 0.6667, 0.6667, 0.1728], ["Si", 0.8333, 0.0, 0.1728], ["Si", 0.6667, 0.1667, 0.1728], ["Si", 0.8333, 0.5, 0.1728], ["Si", 0.0, 0.8333, 0.1728], ["Si", 0.0, 0.3333, 0.1728], ["C", 1.0, 0.5, 0.1871], ["C", 0.1667, 0.8333, 0.1871], ["C", 0.0, 0.0, 0.1871], ["C", 0.1667, 0.3333, 0.1871], ["C", 0.3333, 0.6667, 0.1871], ["C", 0.3333, 0.1667, 0.1871], ["C", 0.5, 0.5, 0.1871], ["C", 0.6667, 0.8333, 0.1871], ["C", 0.5, 1.0, 0.1871], ["C", 0.6667, 0.3333, 0.1871], ["C", 0.8333, 0.6667, 0.1871], ["C", 0.8333, 0.1667, 0.1871], ["Si", 1.0, 0.5, 0.2304], ["Si", 0.1667, 0.8333, 0.2304], ["Si", 0.0, 0.0, 0.2304], ["Si", 0.1667, 0.3333, 0.2304], ["Si", 0.3333, 0.6667, 0.2304], ["Si", 0.3333, 0.1667, 0.2304], ["Si", 0.5, 0.5, 0.2304], ["Si", 0.6667, 0.8333, 0.2304], ["Si", 0.5, 1.0, 0.2304], ["Si", 0.6667, 0.3333, 0.2304], ["Si", 0.8333, 0.6667, 0.2304], ["Si", 0.8333, 0.1667, 0.2304], ["C", 0.1667, 0.6667, 0.2448], ["C", 0.3333, 0.0, 0.2448], ["C", 0.1667, 0.1667, 0.2448], ["C", 0.3333, 0.5, 0.2448], ["C", 0.5, 0.8333, 0.2448], ["C", 0.5, 0.3333, 0.2448], ["C", 0.6667, 0.6667, 0.2448], ["C", 0.8333, 0.0, 0.2448], ["C", 0.6667, 0.1667, 0.2448], ["C", 0.8333, 0.5, 0.2448], ["C", 0.0, 0.8333, 0.2448], ["C", 0.0, 0.3333, 0.2448], ["H", 0.1667, 0.6667, 0.2693], ["H", 0.3333, 0.0, 0.2693], ["H", 0.1667, 0.1667, 0.2693], ["H", 0.3333, 0.5, 0.2693], ["H", 0.5, 0.8333, 0.2693], ["H", 0.5, 0.3333, 0.2693], ["H", 0.6667, 0.6667, 0.2693], ["H", 0.8333, 0.0, 0.2693], ["H", 0.6667, 0.1667, 0.2693], ["H", 0.8333, 0.5, 0.2693], ["H", 0.0, 0.8333, 0.2693], ["H", 0.0, 0.3333, 0.2693], ["O", 0.8521, 0.545, 0.9081], ["O", 0.6689, 0.6301, 0.8989], ["O", 0.9169, 0.8826, 0.9092], ["Hf", 0.5939, 0.8281, 0.8153], ["Sc", 0.3744, 0.49, 0.8137], ["Sc", 0.0179, 0.6919, 0.6912], ["O", 0.5511, 0.505, 0.7782], ["O", 0.2583, 0.3294, 0.7841], ["Hf", 0.8326, 0.3956, 0.8778], ["Hf", 0.0936, 0.8058, 0.8136], ["Sc", 0.6681, 0.5009, 0.6937], ["O", 0.7422, 0.8126, 0.7871], ["O", 0.3262, 0.6566, 0.9637], ["O", 0.6665, 0.2256, 0.8969], ["O", 0.4123, 0.6546, 0.723], ["O", 0.7882, 0.5265, 0.8493], ["O", 0.4481, 0.9653, 0.902], ["O", 0.3455, 0.6697, 0.665], ["O", 0.5219, 0.7826, 0.8899], ["Sc", 0.5948, 0.6968, 0.7523], ["Hf", 0.4762, 0.5751, 0.8788], ["O", 0.9166, 0.806, 0.8351], ["O", 0.1092, 0.6962, 0.7333], ["Hf", 0.4385, 0.0371, 0.8084], ["Hf", 0.7866, 0.1981, 0.8115], ["Hf", 0.8309, 0.8775, 0.6984], ["O", 0.4948, 0.0022, 0.6649], ["O", 0.5005, 0.4865, 0.9625], ["O", 0.2492, 0.6833, 0.9111], ["O", 0.8434, 0.1527, 0.9614], ["O", 0.651, 0.8397, 0.96], ["O", 0.0037, 0.3889, 0.8997], ["Sc", 0.7443, 0.6127, 0.8114], ["Sc", 0.8343, 0.9903, 0.9369], ["Hf", 0.1107, 0.9245, 0.9281], ["O", 0.1746, 0.3208, 0.6653], ["O", 0.6589, 0.1596, 0.7159], ["O", 0.44, 0.1792, 0.7805], ["Sc", 0.8356, 0.3229, 0.69], ["O", 0.1771, 0.3419, 0.962], ["Hf", 0.8821, 0.7198, 0.8802], ["O", 0.8222, 0.6659, 0.9633], ["O", 0.9128, 0.3109, 0.8457], ["O", 0.1663, 0.8265, 0.6635], ["O", 0.2761, 0.109, 0.7267], ["O", 0.2911, 0.0917, 0.9088], ["O", 0.8437, 0.5039, 0.7151], ["Sc", 0.3353, 0.4994, 0.6891], ["O", 0.4399, 0.6932, 0.7849], ["O", 0.9257, 0.6368, 0.7874], ["O", 0.0113, 0.0011, 0.9617], ["Sc", 0.1654, 0.9112, 0.7456], ["O", 0.2473, 0.3344, 0.7225], ["O", 0.2681, 0.0011, 0.8356], ["O", 0.148, 0.2106, 0.8999], ["O", 0.7649, 0.007, 0.8342], ["O", 0.5007, 0.5024, 0.6656], ["Sc", 0.4528, 0.8118, 0.9331], ["O", 0.4617, 0.8878, 0.8387], ["Hf", 0.1481, 0.4955, 0.9333], ["O", 0.7088, 0.6788, 0.7185], ["O", 0.6538, 0.3277, 0.9605], ["O", 0.0703, 0.1274, 0.8419], ["Sc", 0.2512, 0.1644, 0.862], ["Sc", 0.0991, 0.3136, 0.7563], ["Hf", 0.941, 0.5021, 0.7553], ["O", 0.6711, 0.8426, 0.6655], ["O", 0.1642, 0.8388, 0.9621], ["O", 0.3834, 0.3762, 0.8509], ["Sc", 0.4594, 0.1208, 0.7005], ["Sc", 0.9434, 0.9954, 0.8079], ["O", 0.4939, 0.0009, 0.9609], ["O", 0.318, 0.1544, 0.6663], ["O", 0.9376, 0.3182, 0.7299], ["O", 0.1227, 0.679, 0.8411], ["Hf", 0.6793, 0.5139, 0.9358], ["O", 0.6746, 0.902, 0.7257], ["O", 0.2687, 0.8544, 0.7838], ["O", 0.3833, 0.9101, 0.7226], ["O", 0.8049, 0.0649, 0.8966], ["O", 0.8361, 0.6765, 0.6652], ["O", 0.8373, 0.1749, 0.6638], ["O", 0.5902, 0.6515, 0.8348], ["O", 0.0181, 0.8762, 0.7116], ["Hf", 0.4967, 0.1486, 0.9276], ["O", 0.3396, 0.1675, 0.9631], ["O", 0.9957, 0.5052, 0.665], ["O", 0.6128, 0.1661, 0.8358], ["O", 0.9211, 0.1521, 0.7814], ["Hf", 0.7669, 0.1048, 0.7441], ["O", 0.0926, 0.8042, 0.8914], ["Sc", 0.6232, 0.0245, 0.8745], ["Hf", 0.4056, 0.3094, 0.7561], ["Hf", 0.3076, 0.2998, 0.9319], ["O", 0.5243, 0.3389, 0.7187], ["O", 0.5006, 0.3424, 0.9135], ["Hf", 0.1472, 0.1409, 0.6956], ["O", 0.9538, 0.0834, 0.7197], ["O", 0.9917, 0.0035, 0.6635], ["O", 0.1321, 0.5101, 0.7677], ["O", 0.0729, 0.9491, 0.7825], ["O", 0.7929, 0.3229, 0.7778], ["O", 0.3357, 0.4877, 0.9133], ["O", 0.0132, 0.5006, 0.963], ["Hf", 0.2914, 0.7504, 0.8681], ["Sc", 0.2971, 0.7148, 0.7538], ["O", 0.6681, 0.3363, 0.6651], ["Sc", 0.9867, 0.2051, 0.8753], ["Sc", 0.4927, 0.8482, 0.6943], ["O", 0.6182, 0.0165, 0.7837], ["O", 0.3264, 0.5946, 0.8498]]}, "definitions": "The barrier for holes is the channel's valence edge less the insulator's, and that for electrons is the insulator's conduction edge less the channel's. By our own rule, the glass's valence edge passes over one filled level for every 20 anions, which in oxides usually puts it 0.2 to 0.7 eV under the highest, and with nitrogen can put it further. Its conduction edge passes over up to as many empty levels that are spread over fewer than ten atoms.", "run_times": ["r²SCAN and HSE06 on the channel's crystal (8 atoms): 8 s on 16 vCPUs (Intel Xeon).", "melt, quench and vibrations of the glass with PET-MAD, 6 runs (99 atoms): 1,914 to 2,050 s each on 4 vCPUs (AMD EPYC).", "r²SCAN relaxation of the glass in the DFT code, 6 runs (99 atoms): 105 to 473 s each on 16 vCPUs (AMD EPYC, Intel Xeon).", "levels of the glass in the DFT code, once with HSE06 and twice with dielectric-dependent PBE0, 6 runs (99 atoms): 345 to 867 s each on 16 vCPUs (AMD EPYC, Intel Xeon).", "melt and quench of the insulator on the channel with PET-MAD, 10 runs (279 atoms): 714 to 1,307 s each on 16 vCPUs (AMD EPYC, Intel Xeon).", "r²SCAN relaxation of the stack in the DFT code, 10 runs (375 atoms): 202 to 486 s each on 16 vCPUs (AMD EPYC)."]}